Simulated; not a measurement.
{"formula": "Pd3Au3Ga2", "space_group": "P-62m", "property": "orbital make-up of the electronic states", "method": {"name": "r²SCAN, with Löwdin's projections of the states", "program": "our DFT code", "known_error": "In our tests on 61 crystals, our DFT code and VASP agreed within 0.05 eV on a centre and 1 point on a share nine times in ten, but another choice of orbitals often changes a share by 10 to 60% of itself, and typically moves a centre by 0.1 eV, or by 0.3 for an early metal's d and 0.7 for a metal's p."}, "notes": ["Our DFT code projects the states on free atoms' orbitals, made orthogonal by Löwdin's method, and our own script averages over energy, so counts and shares are approximate.", "A shell's centre is the mean energy of the middle 80% of its filled states, over all its element's atoms, and its marks are the means around their 10% and 90% points. Its count includes its share of the bonds, so a formally empty shell has one too.", "Energies are from the Fermi level, and states are counted down to −12 eV, or −17 for Ga 4s and Ga 4p. A shell may have gaps between its marks, so its centre is a mean and needn't be a level. Weight in a distant band can pull a mark far out, and the centre too.", "Densities of states are of both spins, and are converged to about 5%, except beside narrow peaks and in dips. Those at the Fermi level are averaged over about 0.1 eV, so beside a steep edge they take in its tail.", "The rest of the states lies in shells that aren't named, such as most elements' outer s, or in no orbital, as between the atoms. Most metals' empty p shells aren't projected on, so their neighbours' counts and shares take in part of that weight.", "These states are calculated without spin–orbit coupling, which would split Au 5d."], "structure": {"cell": {"a": 7.032, "c": 2.955}, "sites": [["Pd", "3f", 0.4015, 0, 0], ["Au", "3g", 0.7641, 0, 0.5], ["Ga", "2d", "1/3", "2/3", 0.5]], "relaxed_in": "r²SCAN", "starting_structure": "a calculated one from the Alexandria database"}, "values": {"filled_shells": {"Pd 4d": {"electrons_per_atom": 9.3, "centre_eV": -3.13, "lower_mark_eV": -5.5, "upper_mark_eV": -1.6}, "Au 5d": {"electrons_per_atom": 9.7, "centre_eV": -4.31, "lower_mark_eV": -5.9, "upper_mark_eV": -2.1}, "Ga 4s": {"electrons_per_atom": 1.2, "centre_eV": -7.29, "lower_mark_eV": -9.6, "upper_mark_eV": -1.7}, "Ga 4p": {"electrons_per_atom": 2.2, "centre_eV": -4.21, "lower_mark_eV": -7.5, "upper_mark_eV": -0.6}}, "states_at_the_fermi_level_per_eV_per_atom": 0.47, "mean_states_per_eV_per_atom_in_ranges_from_the_fermi_level": {"−1.5 to 0 eV": 0.39, "−0.3 to 0 eV": 0.4, "0 to 0.3 eV": 0.39, "0 to 1.5 eV": 0.29}, "shares_at_the_fermi_level_percent": {"Ga 4p": 31, "Pd 4d": 30, "Au 5d": 11, "Ga 4s": 6, "the rest": 22}, "states_at_the_fermi_level_per_eV_per_atom_of_its_element": {"Pd 4d": 0.38, "Au 5d": 0.14, "Ga 4s": 0.1, "Ga 4p": 0.59}}, "ground_state": {"method": "r²SCAN", "program": "our DFT code", "energy_above_hull_meV_per_atom": 37, "magnetic_order": "none"}, "notes_on_the_results": {"notes": ["Within 1.5 eV of the Fermi level the density of states, per eV and atom and averaged over about 0.1 eV, is highest (0.98) at the lower end of that range. Within 1.5 eV of the Fermi level it is lowest (0.20) at the upper end of that range."]}, "run_times": {"this_property": ["Our DFT code, r²SCAN single point with density of states (8 atoms, 432 k-points, 2,662-point k-mesh for the density of states): 83 s on 4 vCPUs (AMD EPYC)."]}}